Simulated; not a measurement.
{"formula": "CrSO4·3H2O", "space_group": "Cc", "property": "electric field gradients and quadrupole couplings", "method": {"name": "r²SCAN+U (U = 1 eV on Cr)", "program": "dft", "known_error": "In our tests on 74 crystals, none a known magnet or with a U, 83 quadrupole couplings lay typically 10% from the measured ones, but small ones can be far off, and in four salts with nearly degenerate d orbitals Fe's Mössbauer splittings were mostly 1.6 to 3 times too large."}, "notes": ["The gradients are for atoms at rest. Vzz is the tensor's principal value of largest size. A coupling is the size of eQVzz/h, for the isotope's tabulated quadrupole moment Q (Stone, IAEA, INDC(NDS)-0833, 2021). A site's number counts its element's sites in the structure's order.", "The gradients are those of the magnetic state, whose order, uneven filling of the orbitals or slight distortion can give a site a gradient or an asymmetry that the structure's symmetry forbids. Where it makes a site's atoms differ, the largest is given. An NQR line leaves out the hyperfine field of that order, which would split it.", "Our tests had no ²H. Where water or a CH₃, NH₃ or NH₄ group turns, a measured coupling is an average, and can be far smaller.", "The remaining notes are on the crystal's structure and ground state.", "In our tests on oxides, the gap in r²SCAN with a U missed measured ones by 0.5 eV on average, and was about as often too wide as too narrow.", "r²SCAN+U can choose the wrong magnetic order, or give one to a crystal that really has none."], "caution": "The crystal's structure or ground state is in some doubt; see the notes after the results.", "values": {"sites": {"Cr": {"Vzz_1e21_V_per_m2": -4.23, "asymmetry": 0.18, "isotope": "53Cr", "quadrupole_coupling_size_MHz": 15.3, "highest_NQR_line_MHz": 7.72}, "H1": {"Vzz_1e21_V_per_m2": 3.47, "asymmetry": 0.13, "isotope": "2H", "quadrupole_coupling_size_MHz": 0.24, "highest_NQR_line_MHz": 0.188}, "H2": {"Vzz_1e21_V_per_m2": 3.18, "asymmetry": 0.12, "isotope": "2H", "quadrupole_coupling_size_MHz": 0.22, "highest_NQR_line_MHz": 0.172}, "H3": {"Vzz_1e21_V_per_m2": 3.16, "asymmetry": 0.13, "isotope": "2H", "quadrupole_coupling_size_MHz": 0.219, "highest_NQR_line_MHz": 0.171}, "H4": {"Vzz_1e21_V_per_m2": 3.75, "asymmetry": 0.11, "isotope": "2H", "quadrupole_coupling_size_MHz": 0.259, "highest_NQR_line_MHz": 0.202}, "H5": {"Vzz_1e21_V_per_m2": 3.17, "asymmetry": 0.1, "isotope": "2H", "quadrupole_coupling_size_MHz": 0.219, "highest_NQR_line_MHz": 0.17}, "H6": {"Vzz_1e21_V_per_m2": 2.87, "asymmetry": 0.14, "isotope": "2H", "quadrupole_coupling_size_MHz": 0.198, "highest_NQR_line_MHz": 0.155}, "S": {"Vzz_1e21_V_per_m2": 1.6, "asymmetry": 0.09, "isotope": "33S", "quadrupole_coupling_size_MHz": 2.69, "highest_NQR_line_MHz": 1.35}, "O1": {"Vzz_1e21_V_per_m2": 13.6, "asymmetry": 0.19, "Vzz_axis": "towards a neighbouring S", "isotope": "17O", "quadrupole_coupling_size_MHz": 8.45, "highest_NQR_line_MHz": 2.51}, "O2": {"Vzz_1e21_V_per_m2": -13.8, "asymmetry": 0.7, "Vzz_axis": "at 84° to the line to its nearest atom, an H", "isotope": "17O", "quadrupole_coupling_size_MHz": 8.54, "highest_NQR_line_MHz": 2.37}, "O3": {"Vzz_1e21_V_per_m2": 13.6, "asymmetry": 0.19, "Vzz_axis": "towards a neighbouring S", "isotope": "17O", "quadrupole_coupling_size_MHz": 8.42, "highest_NQR_line_MHz": 2.51}, "O4": {"Vzz_1e21_V_per_m2": -13.2, "asymmetry": 0.7, "Vzz_axis": "at 84° to the line to its nearest atom, an H", "isotope": "17O", "quadrupole_coupling_size_MHz": 8.15, "highest_NQR_line_MHz": 2.27}, "O5": {"Vzz_1e21_V_per_m2": -11.8, "asymmetry": 0.71, "Vzz_axis": "at 86° to the line to its nearest atom, an H", "isotope": "17O", "quadrupole_coupling_size_MHz": 7.3, "highest_NQR_line_MHz": 2.03}, "O6": {"Vzz_1e21_V_per_m2": 14.3, "asymmetry": 0.22, "Vzz_axis": "towards a neighbouring S", "isotope": "17O", "quadrupole_coupling_size_MHz": 8.88, "highest_NQR_line_MHz": 2.64}, "O7": {"Vzz_1e21_V_per_m2": 13.6, "asymmetry": 0.11, "Vzz_axis": "towards a neighbouring S", "isotope": "17O", "quadrupole_coupling_size_MHz": 8.39, "highest_NQR_line_MHz": 2.51}}}, "structure": {"cell": {"a": 5.629, "b": 13.27, "c": 7.485, "beta": 95.21}, "sites": [["Cr", "4a", 0, 0.134, 0], ["H", "4a", 0.0501, 0.3348, 0.5351], ["H", "4a", 0.0862, 0.105, 0.3567], ["H", "4a", 0.1855, 0.3092, 0.7252], ["H", "4a", 0.2341, 0.1977, 0.2927], ["H", "4a", 0.3654, 0.0811, 0.7925], ["H", "4a", 0.3894, 0.0252, 0.9795], ["S", "4a", 0.2386, 0.3832, 0.0808], ["O", "4a", 0.021, 0.4406, 0.1118], ["O", "4a", 0.1684, 0.1321, 0.2563], ["O", "4a", 0.1829, 0.3006, 0.9518], ["O", "4a", 0.1996, 0.309, 0.5949], ["O", "4a", 0.3207, 0.0859, 0.9166], ["O", "4a", 0.3313, 0.3351, 0.2544], ["O", "4a", 0.4207, 0.4507, 0.0158]], "relaxed_in": "r²SCAN+U (U = 1 eV on Cr)", "starting_structure": "a calculated one from the Materials Project"}, "ground_state": {"method": "r²SCAN+U", "program": "dft", "energy_above_hull_meV_per_atom": 62, "magnetic_order": "antiferromagnetic"}, "notes_on_the_results": {"notes": ["By Löwdin's projections, O1's p orbital along the axis of Vzz holds 1.44 electrons, and the two across it 1.79 each on average; O2's p orbital along the axis of Vzz holds 1.93 electrons, and the two across it 1.57 each on average; O6's p orbital along the axis of Vzz holds 1.45 electrons, and the two across it 1.81 each on average. These counts move charge from anions to cations, so they compare only between sites with like neighbours, and to about 0.03 electron. In our tests such counts followed large changes of a gradient, but not always those of about 10%.", "The remaining notes are on the crystal's structure and ground state.", "The electrons with a U may settle in several states, and this is the lowest that a search found in this cell."]}, "run_times": {"this_property": ["r²SCAN+U single point with electric field gradients (60 atoms, 80 k-points, spin-polarised): 2.2 min on 16 vCPUs (AMD EPYC).", "r²SCAN+U single point (60 atoms, 80 k-points, spin-polarised): 2.6 min on 16 vCPUs (AMD EPYC).", "Together these used 77 vCPU-minutes."]}}